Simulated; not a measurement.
{"formula": "NbVSb4", "space_group": "Cm", "property": "altermagnetism and spin splitting", "method": {"name": "r²SCAN", "program": "dft", "known_error": "Its classing of a given order agreed with a second analysis for all 137 antiferromagnets in our tests, so it is as sure as the calculated order and structure."}, "notes": ["The values leave out spin–orbit coupling."], "caution": "The crystal's structure or ground state is in some doubt; see the notes after the results.", "values": {"is_altermagnet": false, "largest_spin_moment_within_a_sphere_μB": 0.57}, "structure": {"cell": {"a": 10.166, "b": 3.645, "c": 8.241, "beta": 120.5}, "sites": [["Nb", "2a", 0, 0, 0], ["V", "2a", 0.3013, 0, 0.3797], ["Sb", "2a", 0.2962, 0, 0.7198], ["Sb", "2a", 0.5587, 0, 0.304], ["Sb", "2a", 0.7493, 0, 0.0869], ["Sb", "2a", 0.9929, 0, 0.6412]], "relaxed_in": "r²SCAN", "starting_structure": "a calculated one from the Open Quantum Materials Database"}, "ground_state": {"method": "r²SCAN", "program": "dft", "energy_above_hull_meV_per_atom": 51, "magnetic_order": "antiferromagnetic", "kind_of_order_is_decided_in_this_method": false}, "notes_on_the_results": {"notes": ["In the calculated order, spins are opposed in all of the V–V pairs at 3.65 Å. The real crystal's pattern can be another.", "It isn't an altermagnet, since a translation takes one spin's atoms to the other's, which makes the two spins' bands the same at every k-point. None of the orders that were searched is one.", "The remaining notes are on the crystal's structure and ground state.", "The magnetic order is undecided, since the lowest states are too close to rank with confidence. Only some starts reach its moments, and DFT often gives such a metal moments that the real one lacks, so this one's may not be real."]}}